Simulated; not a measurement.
{"formula": "K3Mg2USe6", "space_group": "C2/m", "property": "relaxed structure and formation energy", "method": {"name": "r²SCAN+rVV10", "program": "dft", "known_error": "On compounds of Pa to Cm in our tests, with or without rVV10, it missed over 50 measured formation enthalpies by 0.07 to 0.08 eV per atom and 147 volumes by 2.2% on average. Its competing phases and elements may have used any of our builds. Put on one zero, their energies agreed within 0.13 meV per atom in nine of ten, but about one magnetic run in fifty ended in another state."}, "notes": ["A learned potential took the relaxation's first steps, and DFT finished it. No distortion of lower symmetry was looked for, except any that an order of spins or orbitals brings, so the crystal may be unstable against one.", "The values with spin–orbit coupling rest on a further run, with no atom moved and the spins started along c. All the others leave it out. With Pa to Cm we haven't tested the coupling's effect on the formation energy against measurement, and it can differ much between functionals and between programs.", "The hull is built from a list of measured and predicted phases of these elements, in the same method. Most of those were relaxed by a learned potential and then loosely by DFT, which in a few left the potential's cell as it was.", "In our tests the cohesive energies of Th to Cm missed by up to 1 eV per atom.", "A label such as K1 counts that element's sites, in the structure's order.", "The formation energy is relative to bcc K, hcp Mg, α-U and trigonal Se.", "Our list of phases has no other structure of this formula, so none was compared.", "A partly filled 5f shell has several states in r²SCAN, and a calculation can end in one that is up to 0.1 eV per atom above the lowest, with another gap and another ranking of the magnetic orders.", "The moments on uranium are the spins alone, without the orbital moment, which opposes the spin and is usually as large or larger. The real moments on uranium, and their order, may be quite different, or they may vanish.", "Uranium has no stable isotope, so this crystal is radioactive.", "Its gap is called direct or indirect in the zone of the magnetic cell, which is twice as large as the crystal's primitive cell and folds its bands. r²SCAN puts the filled 5f levels of uranium too high and the empty ones too low, so the real gap may be much wider than r²SCAN's.", "With spin–orbit coupling a gap in r²SCAN+rVV10 is usually too narrow, so it needn't be nearer the real one than the gap without.", "r²SCAN+rVV10 can choose the wrong magnetic order, or give one to a crystal that really has none."], "caution": "Some of these results are doubtful; see the notes after them.", "structure": {"cell": {"a": 6.995, "b": 12.119, "c": 7.9, "beta": 107.14}, "sites": [["K", "2a", 0, 0, 0], ["K", "4g", 0, 0.3315, 0], ["Mg", "4h", 0, 0.1664, 0.5], ["U", "2d", 0, 0.5, 0.5], ["Se", "4i", 0.2353, 0, 0.7006], ["Se", "8j", 0.2326, 0.3341, 0.7]], "relaxed_in": "r²SCAN+rVV10", "before_relaxation": {"source": "a calculated one from the Alexandria database", "space_group": "C2/m", "cell": {"a": 7.073, "b": 12.256, "c": 8.013, "beta": 107.09}, "sites": [["K", "2a", 0, 0, 0], ["K", "4g", 0, 0.3315, 0], ["Mg", "4h", 0, 0.1664, 0.5], ["U", "2d", 0, 0.5, 0.5], ["Se", "4i", 0.236, 0, 0.6983], ["Se", "8j", 0.2313, 0.3348, 0.6978]]}}, "values": {"formation_energy_eV_per_atom": -1.504, "energy_above_hull_meV_per_atom": 0, "cohesive_energy_eV_per_atom": 3.89, "band_gap_eV": 1.48, "gap_is_direct": true, "least_direct_gap_eV": 1.48, "density_g_per_cm3": 4.56, "volume_Å3_per_atom": 26.66, "magnetic_order": "antiferromagnetic", "kind_of_order_is_decided_in_this_method": true, "net_moment_μB_per_formula_unit": 0.0, "formation_energy_with_spin_orbit_eV_per_atom": -1.513, "band_gap_with_spin_orbit_eV": 1.26, "dimensions_of_bonding": 3, "is_polar": false, "nearest_neighbours_Å": {"U–Se": 2.77, "Mg–Se": 2.78, "K–Se": 3.25}, "neighbours": {"K1": "6 Se (4 at 3.25 and 2 at 3.26 Å) [KSe₆ octahedron, angles 76 to 104°]", "K2": "6 Se (4 at 3.25 and 2 at 3.26 Å) [KSe₆ octahedron, angles 76 to 104°]", "Mg": "6 Se (4 at 2.78 and 2 at 2.79 Å) [MgSe₆ octahedron, angles 86 to 93°]", "U": "6 Se at 2.77 Å [USe₆ octahedron, angles 87 to 93°]", "Se1": "1 U at 2.77 Å, 2 Mg at 2.78 Å and 3 K at 3.26 Å", "Se2": "1 U at 2.77 Å, 2 Mg at 2.78 and 2.79 Å and 3 K at 3.25 Å"}, "lowest_mixture_of_other_formulas": [{"formula": "K3USe4", "space_group": "P2/c", "share_of_atoms": 0.667, "formation_energy_eV_per_atom": -1.505, "structure_is_from": "Alexandria"}, {"formula": "MgSe", "space_group": "Fm-3m", "share_of_atoms": 0.333, "formation_energy_eV_per_atom": -1.473, "structure_is_from": "the Materials Project"}], "energy_above_that_mixture_meV_per_atom": -10}, "notes_on_the_results": {"notes": ["Through its 6 Se, Mg shares edges with 3 Mg and 3 U. Through its 6 Se, U shares edges with 6 Mg. That count leaves out K.", "Its band edges weren't searched for again with spin–orbit coupling, so its gap with that may be too wide."]}, "run_times": {"relaxation_and_ground_state": ["The learned potential PET-OMat, first guess at the structure, which DFT may not use (12 atoms): 14 s on 4 vCPUs (Intel Xeon).", "r²SCAN+rVV10 single point, 7 runs (12 atoms): from 13 s (30 k-points, light settings) to 23 s (30 k-points, spin-polarised) on 4 vCPUs (Intel Xeon), summing to 2.3 min.", "r²SCAN+rVV10 single point, 8 runs (spin-polarised): from 9 s (24 atoms, 15 k-points, light settings) to 86 s (24 atoms, 90 k-points) on 16 vCPUs (Intel Xeon), summing to 3.2 min.", "r²SCAN+rVV10 relaxation (12 atoms, 30 k-points, spin-polarised, 6 steps): 1.7 min on 16 vCPUs (Intel Xeon).", "r²SCAN+rVV10 single point with band energies, 3 runs (24 atoms, spin-polarised): from 21 s (12 k-points, bands at 13 k-points) to 1.9 min (90 k-points, bands at 95 k-points) on 16 vCPUs (Intel Xeon), summing to 4.0 min.", "r²SCAN+rVV10+SOC single point with band energies (24 atoms, 12 k-points, bands at 13 k-points): 71 s on 16 vCPUs (Intel Xeon).", "Together these used 2.9 vCPU-hours."]}}